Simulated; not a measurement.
{"formula": "Li2IrO3", "space_group": "C2/m", "property": "relaxed structure and ground state", "method": {"name": "BLYP", "program": "dft", "in_general": "The crystal is relaxed with density functional theory in a plane-wave PAW code, using BLYP, a GGA functional, with spin. DFT starts from a learned potential's guess (PET-MAD or PET-OMat) where that lies near the starting structure, and from the starting structure too where the guess goes far. A few collinear magnetic orders are tried wherever a moment survives, and the relaxation keeps the starting symmetry unless such an order lowers it. All this is at 0 K, for perfectly ordered crystals, without zero-point energy, spin–orbit coupling, a Hubbard U or long-range dispersion forces."}, "structure": {"cell": {"a": 5.427, "b": 8.587, "c": 5.322, "beta": 111.72}, "sites": [["Li", "2a", 0, 0, 0], ["Li", "2d", 0, 0.5, 0.5], ["Li", "4g", 0, 0.3385, 0], ["Ir", "4h", 0, 0.1561, 0.5], ["O", "4i", 0.2585, 0, 0.7624], ["O", "8j", 0.2523, 0.1744, 0.2817]], "relaxed_in": "BLYP", "starting_structure": "a calculated one from the Open Quantum Materials Database", "before_relaxation": {"space_group": "C2/m", "cell": {"a": 5.083, "b": 8.891, "c": 5.096, "beta": 109.39}, "sites": [["Li", "2a", 0, 0, 0], ["Li", "2d", 0, 0.5, 0.5], ["Li", "4g", 0, 0.3411, 0], ["Ir", "4h", 0, 0.1682, 0.5], ["O", "4i", 0.2366, 0, 0.7368], ["O", "8j", 0.2483, 0.1704, 0.2579]]}}, "values": {"volume_Å3_per_atom": 9.6, "density_g_per_cm3": 7.33, "formation_energy_eV_per_atom": -1.528, "band_gap_eV": 0.2, "least_direct_gap_eV": 0.22, "magnetic_order": "none"}, "notes_on_the_results": {"notes": ["Relaxed Li₂IrO₃: space group C2/m, 12 atoms in the primitive cell, 9.60 Å³ per atom, 7.33 g/cm³", "Neighbours: Li1 has 6 O (4 at 2.20 and 2 at 2.21 Å) [LiO₆ octahedron, angles 86 to 94°]. Li2 has 6 O (4 at 2.06 and 2 at 2.24 Å) [LiO₆ octahedron, angles 87 to 93°]. Li3 has 6 O (2 at 2.00, 2 at 2.14 and 2 at 2.36 Å) [LiO₆ octahedron, uneven bonds, angles 84 to 98°]. Ir has 6 O (2 at 2.03, 2 at 2.07 and 2 at 2.10 Å) and 1 Ir at 2.68 Å [IrO₆ octahedron, angles 80 to 99°]. O1 has 4 Li (2 at 2.00, 1 at 2.21 and 1 at 2.24 Å) and 2 Ir at 2.07 Å. O2 has 2 Ir at 2.03 and 2.10 Å and 4 Li at 2.06 to 2.36 Å. The shortest Li–Li distance is 2.77 Å and Li–Ir 2.95 Å.", "Formation energy: −1.528 eV per atom, from bcc Li (space group Im-3m), fcc Ir (space group Fm-3m) and O₂ molecules.", "Magnetism: no moments. No lower state came from starting with parallel or opposed spins.", "Band gap (BLYP): 0.20 eV, indirect, from a point near k = (0.42, 0, −0.59) to the zone-boundary point k = (0.5, 0.5, −0.5). The least direct gap is 0.22 eV, at the zone-boundary point k = (0.5, 0.5, −0.5). Here k is in the reciprocal axes of the conventional cell."]}, "run_times": {"this_calculation": ["BLYP single point, 15 runs: from 3 s (12 atoms, 144 k-points, light settings) to 21 s (24 atoms, 72 k-points, spin-polarised, light settings) on 4 vCPUs, summing to 2.8 min.", "BLYP single point (24 atoms, 64 k-points, spin-polarised, light settings): 15 s on 16 vCPUs (Intel Xeon).", "BLYP relaxation, 3 runs (12 atoms): from 7 s (180 k-points, 2 steps) to 20 s (360 k-points, spin-polarised, 17 steps) on 16 vCPUs, summing to 45 s.", "BLYP single point with band energies (12 atoms, 6×6×6 k-mesh, bands at 303 k-points): 12 s on 16 vCPUs (Intel Xeon).", "BLYP single point with band energies, 2 runs (12 atoms, 6×6×6 k-mesh): 10 s (bands at 34 k-points) and 17 s (bands at 36 k-points) on 4 vCPUs (Intel Xeon).", "Together these used 32 vCPU-minutes."]}}